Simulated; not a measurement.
{"formula": "In(IO3)3", "space_group": "R-3", "property": "refractive index and optical absorption", "method": {"name": "r²SCAN+rVV10 by independent particles, moved to HSE06's gap, without excitons, local fields, phonons or spin–orbit coupling", "program": "dft", "known_error": "In our tests on 54 crystals with direct gaps over 1.2 eV, it missed the refractive index measured below the gap by 3% on average, while Abbe numbers were about a quarter too high, and absorption near the edge was often only half the measured."}, "notes": ["Local fields would lower the index and the absorption most for light polarised perpendicular to its layers. In our tests on four layered semiconductors, that index less the one within the layers was 0.2 to 0.6 too high, so a large birefringence may be half the real one, and a small one many times too small or of the wrong sign. If p, d or f levels of I form a band edge, spin–orbit coupling mixes them, which can brighten a weak or forbidden transition, though not one that parity forbids, and can shrink the spread between polarisations.", "Coordinates of k are in the reciprocal axes of the conventional cell.", "The remaining notes are on the crystal's structure and ground state.", "The gap in r²SCAN+rVV10 is typically 20 to 30% too narrow, by our tests."], "values": {"refractive_index_at_long_wavelengths": 2.03, "electronic_permittivity": 4.11, "refractive_index_at_589_nm": 2.08, "refractive_index_at_589_nm_by_polarisation": {"across c": 2.11, "along c": 2.02}, "birefringence_at_long_wavelengths": 0.075, "birefringence_at_589_nm": 0.086, "abbe_number": 27, "onset_of_direct_absorption_at_1_per_μm_eV": 4.55, "onset_above_band_gap_eV": 0.07, "onset_of_direct_absorption_at_10_per_μm_eV": 5.05, "direct_absorption_at_589_nm_per_μm": 0, "efficiency_of_an_ideal_solar_cell_0.5_μm_thick_by_direct_absorption_percent": 0.0}, "structure": {"cell": {"a": 9.715, "c": 14.076}, "sites": [["In", "6c", 0, 0, 0.1766], ["I", "18f", 0.0049, 0.2971, 0.5822], ["O", "18f", 0.0311, 0.1862, 0.2728], ["O", "18f", 0.0301, 0.7547, 0.5432], ["O", "18f", 0.0454, 0.201, 0.9086]], "relaxed_in": "r²SCAN+rVV10", "starting_structure": "a measured one from the Crystallography Open Database"}, "ground_state": {"method": "r²SCAN+rVV10", "program": "dft", "energy_above_hull_meV_per_atom": 0, "magnetic_order": "none"}, "notes_on_the_results": {"notes": ["Every transition is moved up by 0.93 eV, which makes the least direct gap 4.54 eV, as in HSE06. The band gap in HSE06 is 4.48 eV, and without phonons nothing is absorbed between the two.", "The transition across r²SCAN+rVV10's least direct gap, at the zone-boundary point k = (0, 0, 1.5), is weak: its Kane energy 2|p|²/m is 0.85 eV, as a mean over polarisations (1.3 across c and 0.00 along c). That is summed over the 2 transitions within about 0.03 eV of the lowest. The first transition at that point whose mean Kane energy is 1 eV or more lies 1.42 eV higher.", "Some polarisation reaches 1 per μm at 4.54 eV, and at 4.77 eV all of them do, a spread of 0.23 eV. By axis, it is first reached at 4.54 eV across c and 4.77 eV along c.", "Up to 12 eV, the mean ε₂, smoothed by 0.1 eV, has peaks of 6.4 at 6.4 eV and 2.8 at 10.7 eV.", "The onsets share the error of HSE06's gap. In our tests on crystals other than halides to which it gave 4 to 6 eV, HSE06 missed 14 measured band gaps by 0.4 eV on average, nearly always too narrow, and 28 edges of absorption by as much, either way."]}, "run_times": {"this_property": ["HSE06 single point with band energies (26 atoms, 3×3×3 k-mesh, bands at 4 k-points): 45 s on 16 vCPUs (AMD EPYC).", "r²SCAN+rVV10 single point with independent-particle optics, 2 runs (26 atoms, 50 k-points): 15 s (1 k-point for the optics, 46 empty bands) and 7.3 min (81 empty bands, k·p interpolation between the k-points) on 16 vCPUs (AMD EPYC).", "Together these used 2.2 vCPU-hours."]}}